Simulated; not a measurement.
{"formula": "AgBiCuF6", "space_group": "C2/c", "property": "electric field gradients and quadrupole couplings", "method": {"name": "r²SCAN+U (U = 3 eV on Cu)", "program": "dft", "known_error": "In our tests on 74 crystals, none a known magnet or with a U, 83 quadrupole couplings lay typically 10% from the measured ones, but small ones can be far off, and in four salts with nearly degenerate d orbitals Fe's Mössbauer splittings were mostly 1.6 to 3 times too large."}, "notes": ["The gradients are for atoms at rest. Vzz is the tensor's principal value of largest size. A coupling is the size of eQVzz/h, for the isotope's tabulated quadrupole moment Q (Stone, IAEA, INDC(NDS)-0833, 2021, and for Bi arXiv:2503.19488). A site's number counts its element's sites in the structure's order. The gradients are calculated with harder PAW data than usual, which can change the gradients at elements other than Bi by about a tenth.", "Spin–orbit coupling is left out, which can move the gradients at and beside Bi. In our tests it moved some heavy elements' by next to nothing, and Bi's in Bi₂Se₃ by over half.", "The gradients are those of the magnetic state, whose order, uneven filling of the orbitals or slight distortion can give a site a gradient or an asymmetry that the structure's symmetry forbids. Where it makes a site's atoms differ, the largest is given. An NQR line leaves out the hyperfine field of that order, which would split it.", "The remaining notes are on the crystal's structure and ground state.", "In our tests on five chlorides and bromides, the gap in r²SCAN with a U was up to 1.5 eV too narrow. We have tested no fluoride, whose gap may be several eV too narrow.", "r²SCAN+U can choose the wrong magnetic order, or give one to a crystal that really has none.", "Where Cu is beyond divalent, the gap and the moments can be false: r²SCAN with a U gave both to LaCuO₃, whose films are paramagnetic metals (Wang et al., arXiv:2504.07369, 2025).", "With a U, an order of the d orbitals can distort a crystal far more than it really does."], "caution": "Some of these results are doubtful; see the notes after them.", "structure": {"cell": {"a": 5.918, "b": 10.132, "c": 9.181, "beta": 91.2}, "sites": [["Ag", "4a", 0, 0, 0], ["Bi", "4e", 0, 0.3329, 0.25], ["Cu", "4e", 0, 0.6674, 0.25], ["F", "8f", 0.1391, 0.4686, 0.8663], ["F", "8f", 0.1592, 0.1957, 0.858], ["F", "8f", 0.1655, 0.1788, 0.3767]], "relaxed_in": "r²SCAN+U (U = 3 eV on Cu)", "starting_structure": "a calculated one from the Alexandria database"}, "values": {"sites": {"Ag": {"Vzz_1e21_V_per_m2": 5.94, "asymmetry": 0.8}, "Bi": {"Vzz_1e21_V_per_m2": 22.3, "asymmetry": 0.7, "Vzz_axis": "at 68° to its shortest bond (to F)", "isotope": "209Bi", "quadrupole_coupling_size_MHz": 228, "highest_NQR_line_MHz": 36.4}, "Cu": {"Vzz_1e21_V_per_m2": -22.7, "asymmetry": 0.03, "isotope": "63Cu", "quadrupole_coupling_size_MHz": 121, "highest_NQR_line_MHz": 60.3}, "F1": {"Vzz_1e21_V_per_m2": 7.63, "asymmetry": 0.66}, "F2": {"Vzz_1e21_V_per_m2": -7.49, "asymmetry": 0.82}, "F3": {"Vzz_1e21_V_per_m2": 6.93, "asymmetry": 0.8}}}, "ground_state": {"method": "r²SCAN+U", "program": "dft", "energy_above_hull_meV_per_atom": 95, "magnetic_order": "antiferromagnetic", "kind_of_order_is_decided_in_this_method": false}, "notes_on_the_results": {"notes": ["By Löwdin's projections, Bi's p orbital along the axis of Vzz holds 0.37 electrons, and the two across it 0.43 each on average. These counts move charge from anions to cations, so they compare only between sites with like neighbours, and to about 0.03 electron. In our tests an imbalance of under 0.2 electron followed the gradient poorly.", "Where the asymmetry is near 1, Vzz's sign and axis say little.", "The remaining notes are on the crystal's structure and ground state.", "The crystal's relaxation began in space group P-31c with 18 atoms in the primitive cell, and didn't keep that symmetry.", "The magnetic order is undecided, since the lowest states are too close to rank with confidence.", "The gap depends on the order: in r²SCAN+U and on the same k-points, another state, with a net moment of 1.0 μB per formula unit, has a gap that is 0.05 eV narrower.", "The electrons with a U may settle in several states, and this is the lowest that a search found in this cell."]}, "run_times": {"this_property": ["r²SCAN+U single point with electric field gradients (18 atoms, 168 k-points, spin-polarised, 800 eV cutoff): 2.2 min on 16 vCPUs (AMD EPYC).", "r²SCAN+U single point (18 atoms, 168 k-points, spin-polarised): 67 s on 16 vCPUs (AMD EPYC).", "Together these used 53 vCPU-minutes."]}}